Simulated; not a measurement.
{"formula": "CaBiRh2O6", "space_group": "R3", "property": "magnetic moments under pressure", "method": {"name": "r²SCAN, from cells of slightly less and more volume with the shape and atoms relaxed, at 0 K", "program": "dft", "known_error": "In our tests of r²SCAN on three strongly magnetic metals, the net moment's fall with pressure was within 12% of the measured one in two of them, but three times too small in YFe₂, and in 29 crystals whose d ln m/d ln V was 1 or more, another meta-GGA found no magnetic order in half, and typically differed by a factor of two in the rest."}, "notes": ["The values leave out spin–orbit coupling.", "The remaining notes are on the crystal's structure and ground state.", "Without a U, r²SCAN can turn an insulating oxide or halide with moments into a metal.", "r²SCAN can give a metal moments that are too large, or that the real one lacks, and can choose the wrong order."], "caution": "The crystal's structure or ground state is in some doubt; see the notes after the results.", "structure": {"cell": {"a": 5.579, "c": 13.24}, "sites": [["Ca", "3a", 0, 0, 0], ["Bi", "3a", 0, 0, 0.4955], ["Rh", "3a", 0, 0, 0.2664], ["Rh", "3a", 0, 0, 0.7657], ["O", "9b", 0.0145, 0.4139, 0.5243], ["O", "9b", 0.0294, 0.6109, 0.0315]], "relaxed_in": "r²SCAN", "starting_structure": "a calculated one from the Alexandria database"}, "values": {"log_moment_slope_with_log_volume": 11.7, "hydrostatic_bulk_modulus_GPa": 140}, "ground_state": {"method": "r²SCAN", "program": "dft", "energy_above_hull_meV_per_atom": 57, "magnetic_order": "ferromagnetic", "kind_of_order_is_decided_in_this_method": false}, "notes_on_the_results": {"notes": ["With 2% less and more volume (steps of 0.02 in ln V), and the shape and atoms relaxed, in the same magnetic order, the pressure changes by +2.90 and −2.68 GPa, which is a bulk modulus of 140 GPa. Each 1% of volume changes a by 0.11% and c by 0.79%.", "The integral of the spin density's size, which is 0.08 μB per atom, changes by −27.14% when squeezed and by +19.63% when stretched, so d ln m/d ln V is 11.69. The net moment changes by −0.193 and +0.139 μB per formula unit.", "The remaining notes are on the crystal's structure and ground state.", "The magnetic order is undecided, since the lowest states are too close to rank with confidence."]}, "run_times": {"this_property": ["r²SCAN relaxation in a fixed cell, 5 runs (10 atoms, 9×9×9 k-mesh, spin-polarised): from 28 s to 1.7 min (both of those: 5 steps) on 16 vCPUs, summing to 4.3 min."]}}